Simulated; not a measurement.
{"formula": "Nd5Fe2B6", "space_group": "R-3m", "property": "orbital make-up of the electronic states", "method": {"name": "r²SCAN, with Löwdin's projections of the states", "program": "our DFT code", "known_error": "In our tests on 61 crystals, our DFT code and VASP agreed within 0.05 eV on a centre and 1 point on a share nine times in ten, but another choice of orbitals often changes a share by 10 to 60% of itself, and typically moves a centre by 0.1 eV, or by 0.3 for an early metal's d and 0.7 for a metal's p."}, "notes": ["Our DFT code projects the states on free atoms' orbitals, made orthogonal by Löwdin's method, and our own script averages over energy, so counts and shares are approximate.", "A shell's centre is the mean energy of the middle 80% of its filled states, over all its element's atoms, and its marks are the means around their 10% and 90% points. Its count includes its share of the bonds, so a formally empty shell has one too.", "Energies are from the Fermi level, and states are counted down to −12 eV, or −17 for Nd 5d and B 2p. A shell may have gaps between its marks, so its centre is a mean and needn't be a level. Weight in a distant band can pull a mark far out, and the centre too.", "Densities of states are of both spins, and are converged to about 5%, except beside narrow peaks and in dips. Those at the Fermi level are averaged over about 0.1 eV, so beside a steep edge they take in its tail.", "The rest of the states lies in shells that aren't named, such as most elements' outer s, or in no orbital, as between the atoms. Most metals' empty p shells aren't projected on, so their neighbours' counts and shares take in part of that weight.", "The d shell of Nd is wide enough to take in part of the neighbours' states, so its weight in the filled states and at the Fermi level can be too high.", "The remaining notes are on the crystal's structure and ground state.", "Nd is calculated as trivalent, with its 4f electrons held in the core, so their moment and levels are left out. Its PAW file is pslibrary's, regenerated with an added f projector that was set by agreement with VASP.", "r²SCAN puts the magnetic metals Cr, Fe and Co too low in energy beside many of their compounds, so one that has been made can seem unstable, most of all where that element is among its competing phases.", "r²SCAN can give a metal moments that are too large, or that the real one lacks, and can choose the wrong order."], "caution": "The crystal's structure or ground state is in some doubt; see the notes after the results.", "structure": {"cell": {"a": 5.458, "c": 24.889}, "sites": [["Nd", "3a", 0, 0, 0], ["Nd", "6c", 0, 0, 0.2504], ["Nd", "6c", 0, 0, 0.4177], ["Fe", "6c", 0, 0, 0.1205], ["B", "18g", 0.3339, 0, 0.5]], "relaxed_in": "r²SCAN", "starting_structure": "a calculated one from the Materials Project"}, "values": {"filled_shells": {"Nd 5d": {"electrons_per_atom": 2.3, "centre_eV": -1.66, "lower_mark_eV": -5.7, "upper_mark_eV": -0.3}, "Fe 3d": {"electrons_per_atom": 6.7, "centre_eV": -2.17, "lower_mark_eV": -4.7, "upper_mark_eV": -0.5}, "B 2p": {"electrons_per_atom": 2.4, "centre_eV": -4.31, "lower_mark_eV": -8.7, "upper_mark_eV": -1.4}}, "states_at_the_fermi_level_per_eV_per_atom": 0.41, "mean_states_per_eV_per_atom_in_ranges_from_the_fermi_level": {"−1.5 to 0 eV": 0.71, "−0.3 to 0 eV": 0.62, "0 to 0.3 eV": 0.34, "0 to 1.5 eV": 0.43}, "shares_at_the_fermi_level_percent": {"Nd 5d": 47, "Fe 3d": 29, "B 2p": 9, "the rest": 14}, "states_at_the_fermi_level_per_eV_per_atom_of_its_element": {"Nd 5d": 0.5, "Fe 3d": 0.78, "B 2p": 0.084}}, "ground_state": {"method": "r²SCAN", "program": "our DFT code", "energy_above_hull_meV_per_atom": 32, "magnetic_order_without_4f_moments": "antiferromagnetic"}, "notes_on_the_results": {"notes": ["Within 1.5 eV of the Fermi level the density of states, per eV and atom and averaged over about 0.1 eV, is highest (0.84) at the upper end of that range. Within 1.5 eV of the Fermi level it is lowest (0.31) at +0.95 eV.", "The remaining notes are on the crystal's structure and ground state.", "Such an estimate is often off by about 15 meV per atom. The estimate rests on a structure that a learned potential relaxed, and DFT didn't.", "In its magnetic order, a distortion shifts atoms by up to 0.01 Å, which is averaged out in the structure that is given."]}, "run_times": {"this_property": ["Our DFT code, r²SCAN single point with density of states (26 atoms, 140 k-points, 768-point k-mesh for the density of states, spin-polarised): 5.0 min on 16 vCPUs (AMD EPYC)."]}}